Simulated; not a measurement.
{"step": "CO* → C* + O*", "face": "Al₃Ti(110)", "about": "Part of a network of reactions for the thermal atomic layer deposition of Al3Ti on itself. The slab was cut from the crystal at rev-vdW-DF2's lattice (a = 3.833, c = 8.610 Å), and is 8.1 Å thick, with its lowest 57% of atoms held and Al outermost. In rev-vdW-DF2 it had the lowest surface energy of 23 endings of 9 low-index faces that aren't polar, each in its smallest cell, at chemical potentials midway between those of the film's equilibria with its two neighbouring solids. In rev-vdW-DF2's tests of this slab with Cl, CO and an adatom, a finer k-mesh than the energies' moved an energy of adsorption by up to 0.03 eV (1.9%), a wider cell (where the site was the same) by 0.007 eV (0.5%), and more held layers by 0.07 eV (4.5%), where the percentages are of those energies' mean size.", "method": "Plane-wave PAW DFT in our DFT code. rev-vdW-DF2 made the structures and vibrations, from starts that learned potentials proposed, and r²SCAN+rVV10, optB88-vdW and RPBE are single points on those structures. optB88-vdW is close kin to rev-vdW-DF2, so their agreement shows little, and RPBE has no dispersion, so it binds large fragments too weakly. A star marks what is adsorbed. Each fragment is alone in its cell on a clean face, where a film that grows is crowded and rough. Energies are electronic, with no zero-point energy unless they say so. The slab is Al66Ti18, with its lowest 48 atoms held, in a cell of 1.40 nm² by 22.5 Å, with a dipole correction. Its k-mesh is 2×2 shifted for structures and 3×3 shifted for energies, which are extrapolated from a Gaussian smearing of 0.2 eV. Each energy had a search for lower electronic states. rev-vdW-DF2's also tested for a magnet, and the other methods have spin only where it found one. Wavenumbers are with the slab held still, so by the reduced mass the stretch of a bond to one of its atoms is too low, by up to about half where that atom is much the lighter. Reactants and products are each at their lowest found, and apart, from runs that aren't among those timed here. Free molecules and solids were relaxed in rev-vdW-DF2 too, in cells and meshes of their own, and each method has one cutoff for them and the slab. Atoms count as bonded within 1.22 times the sum of their covalent radii plus 0.1 Å, and hollows of different stacking aren't told apart.", "search": "The learned potential PET-MAD began 18 scans and 40 guesses with the bonds half made, and refined the lowest, which it also tried at 24 other places. Another learned potential climbed from 32 copies of the lowest tops. DFT tried 2 of the lowest paths, and a lower one may exist. Moves between sites and conformers are taken to be faster than the step. One calculator jumped between all these structures, which is the likely cause of any warning on its trajectory's energy.", "known_errors": ["Against 15 barriers of small molecules on Ru, Rh, Ir and NiAl, derived from measurements (three are those of functionals that match molecular beams, one of them RPBE), the mean absolute error was 0.41 eV (46% of the mean size) in rev-vdW-DF2, 0.50 (55%) in r²SCAN+rVV10, 0.35 (39%) in optB88-vdW and 0.16 (18%) in RPBE. On average rev-vdW-DF2 put the 7 from the gas 0.56 eV (77%) too low, the 5 splittings on the surface 0.29 eV (31%) too low and the 3 recombinations 0.28 eV (22%) too high. In rev-vdW-DF2, 29 differences between them of over 0.2 eV (0.87 on average) were 58% off, and 86% had the right sign. So rev-vdW-DF2 missed our pass mark (0.2 eV and 25%, with differences under 50% off and 85% right in sign). RPBE met it. Trends between faces are barely tested. No measured case had a halogen, a precursor or a large ligand, or was on Mo or a silicide.", "A random 162 steps were searched again on PET-MAD alone, about three times as hard and from another seed. In rev-vdW-DF2 its top was over 0.1 eV lower (about 14% of a typical barrier) in 24, and that much higher in 11. Only 10 of the lower ones were converged saddles that lead to the products, and those were at most 0.5 eV lower.", "As a test of the program alone, VASP made r²SCAN+rVV10 single points on the same structures for 1099 steps of smaller fragments without spin. Its barriers differed from our DFT code's by a mean 0.004 eV (0.6% of their mean size), and by at most 0.03."], "outcome": "The top is a saddle that was converged on DFT's forces, with a negative curvature along its mode. DFT relaxations from its two sides gave the structures before and after it. Those could stop at 0.05 eV/Å, so either may be a shelf and no true minimum.", "top_above_the_reactants_eV": {"rev-vdW-DF2": 0.69, "r²SCAN+rVV10": 0.74, "optB88-vdW": 0.58, "RPBE": 1.04, "range": "0.46 eV, 60% of their mean size (0.16 eV without RPBE)"}, "top_above_the_free_molecule_eV": {"rev-vdW-DF2": -0.58, "r²SCAN+rVV10": -0.55, "optB88-vdW": -0.64, "RPBE": 0.23, "range": "0.87 eV, 174% of their mean size (0.09 eV without RPBE)", "signs": "differ, but only by RPBE's"}, "reaction_energy_eV": {"rev-vdW-DF2": -1.2, "r²SCAN+rVV10": -1.33, "optB88-vdW": -1.39, "RPBE": -0.77, "range": "0.62 eV, 53% of their mean size (0.19 eV without RPBE)", "signs": "agree"}, "rates": {"about": "By transition-state theory, at kT/h over the highest in free energy of the top and the two sides, with no tunnelling, diffusion or count of equivalent paths. Where two fragments meet, a constant is per site, and is to be multiplied by both coverages. The adsorbate's atoms vibrate harmonically on a rigid slab, with imaginary modes and those under 50 cm⁻¹ raised to that, which understates the entropy of what is loosely bound.", "°C": [200, 300, 400], "forward": {"rev-vdW-DF2_zero_point_change_to_the_top_eV": -0.06, "rev-vdW-DF2_prefactor_over_the_top_at_300_°C_per_s": "5.2e+11", "log10_rate_constant_per_s": {"rev-vdW-DF2": [5.0, 6.1, 7.0], "r²SCAN+rVV10": [4.5, 5.7, 6.6], "optB88-vdW": [6.1, 7.1, 7.8], "RPBE": [1.3, 3.1, 4.4], "range": [4.8, 4.0, 3.4], "range_without_RPBE": [1.6, 1.4, 1.2]}}, "backward": {"rev-vdW-DF2_zero_point_change_to_the_top_eV": -0.04, "rev-vdW-DF2_prefactor_over_the_top_at_300_°C_per_s": "8.6e+12", "log10_rate_constant_per_s": {"rev-vdW-DF2": [-6.9, -3.4, -0.9], "r²SCAN+rVV10": [-8.7, -4.9, -2.2], "optB88-vdW": [-7.7, -4.1, -1.5], "RPBE": [-6.0, -2.7, -0.3], "range": [2.7, 2.2, 1.9], "range_without_RPBE": [1.8, 1.5, 1.3]}}, "from_the_gas": {"about": "Of an ideal gas that is trapped at every collision, and then either leaves or takes this step, on 15 sites a nm².", "collisions_per_site_and_s_at_10_Pa": [15000.0, 14000.0, 13000.0], "log10_chance_per_collision": {"rev-vdW-DF2": [0.0, 0.0, -0.1], "r²SCAN+rVV10": [0.0, -0.1, -0.2], "optB88-vdW": [0.0, 0.0, 0.0], "RPBE": [-6.5, -6.0, -5.6], "range": [6.5, 6.0, 5.6], "range_without_RPBE": [0.0, 0.1, 0.2]}}}, "in_rev-vdW-DF2": {"apart": {"CO*": "C to 1 Ti", "C*": "C to 3 Al and 1 Ti", "O*": "O to 2 Al and 1 Ti"}, "along_the_path": {"before": {"eV_against_the_top_on_the_structures_mesh": -0.08, "parting_C1–O2_Å": 1.45, "bonded": "C to 2 Al and 1 Ti; O to 2 Al and 1 Ti"}, "top": {"eV_against_the_top_on_the_structures_mesh": 0.0, "parting_C1–O2_Å": 1.71, "bonded": "C to 2 Al and 1 Ti; O to 2 Al and 1 Ti"}, "after": {"eV_against_the_top_on_the_structures_mesh": -1.69, "parting_C1–O2_Å": 2.96, "bonded": "C to 2 Al and 1 Ti; O to 2 Al and 1 Ti"}}, "at_the_top": {"bonds_to_the_slab_Å": {"C1–Al(s)": [1.98, 1.98], "C1–Ti(s)": [2.02], "O2–Al(s)": [1.94, 1.94], "O2–Ti(s)": [2.24]}, "own_bonds_Å": {"C1–O2": 1.71}, "bader_charge_e": -2.93, "bader_charges_e": {"C1": -1.55, "O2": -1.38}, "work_function_eV": {"clean": 4.3, "with_it": 4.31}, "d_band_centre_of_the_bonded_atoms_when_clean_eV": 1.23, "largest_move_of_a_slab_atom_Å": 0.18, "wavenumbers_cm-1": "384i 343 370 428 489 525", "structure_Å": "C1 0.00 0.00 0.53; O2 0.00 1.69 0.72; Ti(s) 0.00 0.79 -1.33; Al(s) -1.45 -1.30 0.14; Al(s) 1.45 -1.30 0.14; Al(s) 1.41 2.84 0.06; Al(s) -1.41 2.84 0.06"}}, "notes": ["No barrier was sought between the gas and its adsorbed state."], "run_times": ["a search for a fragment's poses with the learned potential PET-MAD (86 atoms): 145 s on 16 vCPUs (AMD EPYC).", "a search for a step's saddles with the learned potential PET-MAD (86 atoms): 574 s on 16 vCPUs (AMD EPYC).", "rev-vdW-DF2 search for a saddle and its ends in our DFT code, with the learned potential PET-MAD choosing the steps (86 atoms): 4,682 s on 16 vCPUs (Intel Xeon).", "rev-vdW-DF2 relaxation of a slab in our DFT code (84 atoms): 22 s on 16 vCPUs (AMD EPYC).", "rev-vdW-DF2 single point on a slab in our DFT code, with a search for lower electronic states, 3 runs (84 to 86 atoms): 23 to 285 s each on 16 vCPUs (AMD EPYC).", "r²SCAN+rVV10 single point on a slab in our DFT code, with a search for lower electronic states, 2 runs (84 to 86 atoms): 88 to 110 s each on 16 vCPUs (AMD EPYC).", "optB88-vdW single point on a slab in our DFT code, with a search for lower electronic states, 2 runs (84 to 86 atoms): 43 to 73 s each on 16 vCPUs (AMD EPYC).", "RPBE single point on a slab in our DFT code, with a search for lower electronic states, 2 runs (84 to 86 atoms): 23 to 31 s each on 16 vCPUs (AMD EPYC).", "searches for saddles and their ends with a learned potential, and not DFT (86 atoms): 6 s on one shared H100.", "rev-vdW-DF2 force constants of an adsorbate by finite differences in our DFT code (86 atoms): 603 s on 16 vCPUs (Intel Xeon)."]}